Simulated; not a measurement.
{"material": "amorphous Ta₅₆Zr₄₄ oxide", "family": "optical oxide films and glasses", "design": {"base": "Ta", "second": "Zr", "second_percent": 44, "third": null, "third_percent": 0, "fourth": null, "fourth_percent": 0}, "nominal_atomic_percent": {"O": 69.51, "Ta": 17.07, "Zr": 13.41}, "method": "One cell of this glass, which learned potentials quenched from the melt and DFT then relaxed. One cell's values scatter about the glass's. Springs kept the hot anions from pairing. So fast a quench leaves more disorder than a real glass has, and the composition may really crystallise or unmix. VASP then calculated the cells in r²SCAN+rVV10 at one k-point, without spin. A cell counts as relaxed if no force is over 0.15 eV/Å. A learned potential proposes how the ions follow a strain or a field, and directions in which it slides are pinned. That can leave one cell's modulus a fifth too high. The moduli are Voigt's averages, an upper bound. Neighbours are counted within 1.32 times the cation's usual distance to its three nearest anions, and their means are over the cations. The mean bond length averages each kind of bond's median. The formation energy is from the elements' crystals and molecules, whose runs had their own cutoff and k-meshes, with no correction. The electrons' responses are plain r²SCAN's. The spectrum is of independent electrons on a finer mesh, with the empty bands raised by HSE06's shift. Tauc's line is fitted where α is 30,000 to 200,000 per cm, and no gap is given where it ends well below the cells' lowest transitions. The index is at 633 nm, from ε∞ in a finite field, with that spectrum's dispersion.", "check_against_measurements": {"summary": "Against measurements on dense films and bulk glasses of oxides and oxynitrides, this method's mean error, and its root-mean-square error in a change, were: density 1% low and 5% (45 cases); Young's modulus 18% low and 21% (29 cases); index 1% high and 3% (34 cases); dielectric constant κ 3% low and 37% (76 cases); Tauc gap 13% low and 23% (31 cases, and 1 with no value). Over amorphous materials of all sorts, they were 1% high and 2% for 50 bond lengths, and 1% high and 13% for 53 coordination numbers. No formation energy or thermal conductivity was compared.", "properties": {"density": {"bar": "met", "least_change_taken_as_resolved": "12%"}, "Young's modulus": {"bar": "missed, with an error in a change of 21% (23% among films), against a bar of 11% and 64% for predicting no change", "least_change_taken_as_resolved": "26%"}, "refractive index": {"bar": "missed, with an error in a change of 4.1% among films, against a bar of 3.5% and 19% for predicting no change", "least_change_taken_as_resolved": "7%"}, "dielectric constant κ": {"bar": "missed, with an error in a change of 37% (45% among films), against a bar of 15% and 90% for predicting no change", "least_change_taken_as_resolved": "57%"}, "Tauc gap": {"bar": "missed, with an error in a change of 23%, against a bar of 9% and 39% for predicting no change", "least_change_taken_as_resolved": "26%"}, "mean bond length": {"bar": "missed, with an error in a change of 2.7% among films, against a bar of 2% and 22% for predicting no change", "least_change_taken_as_resolved": "4%"}, "mean coordination number": {"bar": "missed, with an error in a change of 13% (15% among films), against a bar of 10% and 69% for predicting no change", "least_change_taken_as_resolved": "17%"}}}, "known_limit": "In the comparison with measurements, five of nine films with much La or Zr had a calculated κ of 1.6 to 1.8 times the measured one, though two of LaLuO₃ had a third too little. So a rise in κ that comes from adding either may not be real.", "atoms_in_the_cell": {"O": 71, "Ta": 18, "Zr": 13}, "density_g_per_cm3": 7.246, "youngs_modulus_gpa": 117.09, "mean_coordination": 6.226, "mean_bond_length_angstrom": 2.055, "formation_energy_ev_per_atom": -3.275, "static_dielectric_constant": 22.728, "refractive_index": 2.193, "tauc_gap_ev": 4.576, "bulk_modulus_gpa": 96.626, "shear_modulus_gpa": 45.103, "electronic_dielectric_constant": 4.619, "hse06_gap_between_levels_at_gamma_ev": 4.804, "failures": [], "structure_from_the_learned_potential": {"cubic_cell_side_angstrom": 10.963, "positions_angstrom": {"O": [[5.785, 7.856, 1.233], [0.136, 9.535, 5.214], [5.408, 5.498, 2.147], [10.239, 9.485, 2.824], [4.2, 9.012, 2.596], [1.703, 4.776, 0.165], [1.748, 0.293, 9.493], [5.833, 8.798, 5.271], [4.133, 0.782, 0.98], [10.243, 5.948, 4.025], [0.722, 2.76, 5.527], [7.585, 10.207, 1.589], [5.023, 7.41, 8.737], [8.109, 7.291, 9.043], [6.807, 6.326, 5.53], [7.698, 5.556, 0.609], [3.789, 9.728, 10.546], [8.016, 7.702, 3.4], [3.139, 9.222, 7.665], [10.72, 6.316, 9.675], [8.773, 3.98, 5.65], [9.571, 1.051, 6.504], [10.172, 0.421, 0.896], [1.168, 7.428, 6.468], [5.173, 5.598, 10.249], [5.459, 10.945, 3.25], [10.7, 8.894, 8.155], [8.203, 9.886, 5.183], [10.796, 6.111, 1.515], [9.246, 3.855, 8.636], [1.395, 7.552, 3.01], [9.517, 1.517, 3.484], [3.242, 2.493, 3.719], [5.995, 10.039, 7.868], [4.583, 3.341, 0.92], [6.043, 1.706, 5.562], [3.09, 7.167, 0.886], [2.4, 4.023, 8.624], [1.488, 1.659, 1.351], [0.125, 8.578, 0.006], [7.71, 4.841, 3.239], [2.432, 6.54, 9.31], [3.416, 2.49, 6.666], [2.883, 2.274, 10.388], [0.537, 2.474, 8.318], [3.87, 0.397, 5.049], [6.326, 2.362, 2.732], [6.38, 3.974, 6.865], [6.177, 0.644, 10.674], [1.759, 0.574, 6.844], [5.225, 4.011, 4.536], [0.703, 3.733, 2.586], [10.54, 3.261, 10.785], [9.227, 7.318, 6.082], [1.819, 10.027, 1.709], [8.751, 7.822, 0.69], [10.954, 4.961, 7.203], [2.581, 9.216, 4.794], [8.928, 9.757, 10.043], [4.152, 6.987, 4.198], [1.545, 5.373, 4.942], [4.78, 3.521, 8.879], [2.874, 5.196, 2.715], [1.136, 0.473, 4.004], [6.718, 3.174, 10.542], [4.273, 1.106, 8.701], [8.593, 3.046, 1.257], [6.802, 1.621, 8.234], [8.815, 1.26, 9.68], [3.994, 5.588, 6.913], [6.312, 9.175, 10.224]], "Ta": [[7.698, 8.095, 5.142], [5.46, 2.421, 7.29], [7.077, 4.585, 5.106], [4.97, 2.164, 10.365], [0.944, 5.565, 3.062], [2.388, 1.927, 8.379], [4.424, 9.63, 4.389], [9.293, 9.752, 1.11], [8.669, 2.956, 10.2], [1.158, 9.379, 3.39], [2.414, 0.256, 0.299], [2.105, 1.594, 5.155], [3.894, 5.48, 8.812], [10.849, 6.274, 5.924], [4.33, 6.966, 2.236], [9.771, 8.038, 9.532], [5.092, 1.789, 3.961], [4.595, 9.216, 8.811]], "Zr": [[6.602, 7.034, 10.419], [9.748, 0.099, 4.806], [0.477, 4.382, 9.326], [7.331, 10.799, 9.219], [10.028, 2.927, 6.824], [1.325, 6.935, 0.071], [3.647, 5.279, 4.996], [2.544, 3.423, 1.362], [10.36, 2.181, 1.843], [6.597, 3.986, 1.547], [8.832, 6.319, 2.119], [5.549, 10.017, 1.109], [1.272, 9.419, 6.942]]}}, "structure_relaxed_by_dft": {"cubic_cell_side_angstrom": 10.853, "positions_angstrom": {"O": [[5.763, 7.694, 1.299], [0.005, 9.393, 5.122], [5.387, 5.339, 2.297], [10.063, 9.152, 2.692], [4.017, 8.79, 2.554], [1.715, 4.89, 0.749], [1.553, 0.238, 9.559], [5.696, 8.6, 5.551], [4.076, 0.524, 1.667], [10.219, 6.218, 3.851], [0.51, 2.579, 5.419], [7.505, 10.263, 1.413], [4.933, 7.293, 8.677], [7.963, 7.274, 8.854], [6.906, 6.209, 5.811], [7.628, 5.493, 0.639], [3.784, 9.774, 10.465], [7.732, 7.666, 3.525], [3.078, 9.188, 7.683], [10.585, 6.354, 9.638], [9.215, 4.58, 5.559], [9.415, 1.097, 6.579], [10.151, 0.463, 0.869], [1.083, 7.244, 6.558], [5.081, 5.525, 10.243], [5.693, 10.288, 3.371], [10.562, 8.923, 8.026], [8.101, 9.852, 5.275], [10.528, 6.075, 1.442], [9.16, 4.09, 8.591], [1.519, 7.432, 2.618], [9.299, 1.534, 3.466], [3.225, 2.383, 3.443], [5.894, 10.036, 7.803], [4.655, 3.227, 0.691], [5.585, 1.363, 5.311], [3.204, 7.125, 0.671], [2.559, 3.754, 8.908], [1.562, 1.753, 1.262], [0.007, 8.593, 0.019], [7.76, 4.774, 3.215], [2.173, 6.173, 9.326], [3.287, 2.94, 6.002], [3.259, 1.801, 10.256], [0.47, 2.516, 8.233], [3.577, 0.097, 4.663], [6.139, 2.391, 2.862], [7.37, 3.136, 6.355], [5.859, 0.754, 10.471], [1.839, 0.635, 6.76], [5.38, 4.102, 5.235], [0.632, 3.609, 2.791], [10.536, 3.363, 10.717], [9.199, 7.312, 6.105], [1.694, 9.909, 1.714], [8.494, 7.805, 0.606], [0.241, 4.824, 7.193], [2.375, 8.829, 4.822], [8.808, 9.758, 9.853], [4.123, 6.952, 4.218], [1.453, 5.34, 4.815], [5.027, 3.885, 8.255], [2.962, 5.098, 2.856], [1.011, 0.397, 3.898], [6.752, 3.339, 10.291], [4.097, 1.554, 8.006], [8.481, 2.945, 1.25], [6.428, 1.767, 8.208], [8.708, 1.419, 9.429], [3.68, 5.8, 6.893], [6.228, 9.099, 10.124]], "Ta": [[7.588, 8.062, 5.297], [5.403, 2.574, 6.681], [7.315, 4.603, 5.068], [5.109, 2.368, 9.707], [0.926, 5.457, 2.881], [2.161, 1.692, 8.456], [4.291, 9.107, 4.423], [9.233, 9.713, 0.998], [8.691, 3.081, 10.115], [1.036, 9.203, 3.386], [2.455, 0.209, 0.451], [2.04, 1.653, 5.049], [3.868, 5.451, 8.766], [10.668, 6.088, 5.826], [4.201, 6.786, 2.215], [9.63, 8.011, 9.35], [4.887, 1.183, 3.479], [4.587, 9.115, 8.756]], "Zr": [[6.599, 6.949, 10.35], [9.627, 0.218, 4.874], [0.609, 4.501, 9.202], [7.205, 10.847, 9.133], [9.729, 3.032, 6.851], [1.259, 6.964, 0.248], [3.528, 5.092, 5.105], [2.798, 3.345, 1.525], [10.278, 2.188, 1.887], [6.531, 3.892, 1.511], [8.678, 6.44, 2.164], [5.506, 9.793, 1.174], [1.256, 9.18, 6.775]]}}, "run_times": ["melt and quench on the learned potential PET-MAD-S 1.6 (with VASP's single points, to correct its pressure), 2 runs (102 atoms): 3,907 to 4,994 s each on 4 vCPUs (AMD EPYC, Intel Xeon).", "r²SCAN+rVV10 relaxation in VASP, 6 runs (98 to 102 atoms): 321 to 2,606 s each on 16 vCPUs (AMD EPYC, Intel Xeon).", "r²SCAN response to a field in VASP, 4 runs (98 to 102 atoms): 997 to 2,862 s each on 16 vCPUs (AMD EPYC, Intel Xeon).", "r²SCAN+rVV10 force constants in VASP, 4 runs (98 to 102 atoms): 466 to 804 s each on 16 vCPUs (AMD EPYC).", "r²SCAN+rVV10 elastic constants in VASP, 6 runs (98 to 102 atoms): 708 to 1,314 s each on 16 vCPUs (AMD EPYC, Intel Xeon).", "HSE06 levels in VASP, 4 runs (98 to 102 atoms): 183 to 381 s each on 16 vCPUs (AMD EPYC, Intel Xeon).", "r²SCAN optical spectrum in VASP, 4 runs (98 to 102 atoms): 472 to 1,409 s each on 16 vCPUs (AMD EPYC, Intel Xeon).", "melt and quench on the learned potential PET-MAD-S 1.6, 4 runs (98 to 102 atoms): 4,471 to 7,698 s each on 4 vCPUs (AMD EPYC, Intel Xeon)."]}